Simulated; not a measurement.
{"formula": "IrAs3", "space_group": "Im-3", "property": "point defect", "of": {"defect": "S on As's site"}, "method": {"name": "r²SCAN supercell at one k-point, searched from several starting structures in PBEsol, corrected for its size, and set against HSE06's band edges", "program": "VASP 6.6.1, with our DFT code for the band edges and the permittivity, and pydefect 0.10.1 for the correction", "known_error": "Twenty donors' levels were 0.15 eV from measured ones on average, but the seven deeper than 0.1 eV were 0.4 off and the worst 1.4; formation energies were 0.5 eV off for Schottky and Frenkel pairs, nearly all in halides, and a like calculation of neutral oxygen vacancies was 0.8 eV off."}, "notes": ["Charges from +1 to −1 were calculated, in a supercell of 64 atoms whose images lie 12.0 Å apart. There, at one mean-value k-point, away from Γ, VASP relaxed twelve defect structures with PBEsol, and then, with r²SCAN, the best at each charge that the defect held. A relaxation stops, often at its first step in the second functional, once it is predicted to gain under 4 meV more in the first or 8 meV in the second, and that gain is counted. One that runs out of steps may have up to 50 meV left. The size correction (after Kumagai and Oba) uses a static permittivity of 18.9, from our DFT code's perturbation theory with r²SCAN. That functional gives this crystal a direct gap of only 0.39 eV, so the permittivity is a rough one, from a coarse k-mesh that avoids the points of high symmetry.", "Only the nearest neighbours are listed, so longer bonds may be left out."], "caution": "The crystal's structure or ground state is in some doubt; see the notes after the results.", "values": {"host_band_gap_eV": 0.75, "stable_charges": [0, -1], "transition_levels": [{"charges": "0/-1", "above_valence_band_eV": 0.09, "below_conduction_band_eV": 0.67}], "formation_energy_with_fermi_level_at_valence_band_top_eV": {"+1": 0.96, "0": 0.94, "-1": 1.02}, "formation_energy_with_fermi_level_in_mid_gap_eV": 0.65, "growth_for_these_energies": {"favours_the_defect": "most", "chemical_potentials_from_elements_at_0_K_eV": {"S": -0.27, "As": -0.07}, "in_equilibrium_with": ["solid As₄S₄ from the Materials Project", "solid IrAsS (structure by analogy)"]}, "unpaired_electrons": {"0": 1, "-1": 0}}, "structure": {"cell": {"a": 8.514}, "sites": [["Ir", "8c", 0.25, 0.25, 0.25], ["As", "24g", 0, 0.1451, 0.3479]], "relaxed_in": "r²SCAN", "starting_structure": "a measured one from the Crystallography Open Database"}, "ground_state": {"method": "r²SCAN", "program": "our DFT code", "energy_above_hull_meV_per_atom": 0, "magnetic_order": "none"}, "notes_on_the_results": {"notes": ["Aligned by the mean electrostatic potential, HSE06's valence-band top lies 0.13 eV below r²SCAN's, and its conduction-band bottom 0.25 eV above r²SCAN's, whose gap is 0.37 eV with the supercell's settings. These values leave out spin–orbit coupling, which widens the ground state's gap by 0.03 eV. Unless it is said below, a deep level stays put while those edges move, so its depth changes by that edge's shift.", "No positive state was found to be stable in the gap (though the crossing (+1/0) lies only 0.02 eV inside the valence band).", "At a charge of 0, with one unpaired electron and 40% of the atoms' spin on one As, it has 1 As at 2.35 Å and 2 Ir at 2.41 Å, where As had 2 Ir at 2.45 Å and 2 As at 2.47 to 2.59 Å (of which 1 As is now 3.03 Å away). At a charge of −1, it has 1 As at 2.32 Å and 2 Ir at 2.41 Å, where As had 2 Ir at 2.45 Å and 2 As at 2.47 to 2.59 Å (of which 1 As is now 3.81 Å away), and one As atom has moved 1.1 Å away from the defect's site.", "The remaining notes are on the crystal's structure and ground state.", "In r²SCAN, a gap as narrow as this crystal's is often half the real one, or less."]}, "run_times": {"this_property": ["Our DFT code, r²SCAN single point (16 atoms, 3×3×3 k-mesh): 6 s on 4 vCPUs (AMD EPYC).", "Our DFT code, HSE06 single point (16 atoms, 4×4×4 k-mesh): 39 s on 16 vCPUs (AMD EPYC).", "Our DFT code, r²SCAN single point with band energies (16 atoms, 4×4×4 k-mesh, bands at 4 k-points): 13 s on 4 vCPUs (AMD EPYC).", "Our DFT code, r²SCAN DFPT permittivity and Born charges with their ground state (16 atoms, 3×3×3 k-mesh): 4.1 min on 16 vCPUs (AMD EPYC).", "Our DFT code, r²SCAN DFPT Γ-point phonons with their ground state (16 atoms, 3×3×3 k-mesh): 8.6 min on 16 vCPUs (AMD EPYC).", "pydefect, finite-size charge corrections, 11 runs: 2 s each on 4 vCPUs (Intel Xeon), summing to 22 s.", "Its runs, timed or not, include those on the perfect crystal, and any on an element, but not those behind its hull of competing phases."]}}